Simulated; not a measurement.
{"formula": "CsLiNd2S4", "space_group": "Cmcm", "property": "relaxed structure and formation energy", "method": {"name": "r²SCAN+rVV10", "program": "our DFT code"}, "notes": ["A learned potential took the relaxation's first steps, and DFT finished it. No distortion of lower symmetry was looked for, except any that an order of spins or orbitals brings, so the crystal may be unstable against one.", "The hull is built from a list of measured and predicted phases of these elements, in the same method. Most of those were relaxed by a learned potential and then loosely by DFT, which in a few left the potential's cell as it was.", "A label such as S1 counts that element's sites, in the structure's order.", "Our list of phases has no other structure of this formula, so none was compared.", "Nd is calculated as trivalent, with its 4f electrons held in the core, so their moment and levels are left out. Its PAW file is pslibrary's, regenerated with an added f projector that was set by agreement with VASP.", "Holding 4f in the core leaves false steps in formation energy from one lanthanide to the next. The energy above the hull mostly cancels these steps. A frozen 4f shell overstates the lanthanides' contraction. In our r²SCAN tests against measured cells, insulators' volumes were typically 2% too large with Pr or Nd and 1 to 2% too small with Dy to Tm, against 0.5% too large with Y, La or Lu.", "The gap in r²SCAN+rVV10 is usually too narrow, but the 4f levels that are left out, above all Pr's and Tb's, can really lie inside a wide gap, and make the real one narrower still."], "values": {"formation_energy_eV_per_atom": -2.115, "energy_above_hull_meV_per_atom": 0, "band_gap_eV": 2.09, "gap_is_direct": false, "least_direct_gap_eV": 2.14, "density_g_per_cm3": 4.36, "volume_Å3_per_atom": 26.52, "magnetic_order_without_4f_moments": "none", "dimensions_of_bonding": 3, "is_polar": false, "nearest_neighbours_Å": {"Li–S": 2.4, "Nd–S": 2.81, "Cs–S": 3.44}, "neighbours": {"Cs": "8 S (2 at 3.44, 4 at 3.52 and 2 at 3.88 Å) and 2 Li at 3.78 Å [1 more S at 4.34 Å]", "Li": "4 S at 2.40 Å [LiS₄ tetrahedron, angles 105 to 121°]", "Nd": "6 S (2 at 2.81, 2 at 2.82 and 2 at 2.95 Å) [NdS₆ octahedron, angles 82 to 98°]", "S1": "4 Nd at 2.95 Å and 2 Cs at 3.88 Å", "S2": "2 Li at 2.40 Å (121° apart), 2 Nd at 2.82 Å and 2 Cs at 3.44 Å", "S3": "1 Li at 2.40 Å, 3 Nd (2 at 2.81 and 1 at 2.82 Å) and 2 Cs at 3.52 Å"}, "shortest_distances_of_other_pairs_Å": {"Li–Nd": 3.49}, "lowest_mixture_of_other_formulas": [{"formula": "CsNdS2", "space_group": "P6_3/mmc", "share_of_atoms": 0.5, "formation_energy_eV_per_atom": -2.136, "structure_is_from": "the Materials Project"}, {"formula": "LiNdS2", "space_group": "Pnma", "share_of_atoms": 0.5, "formation_energy_eV_per_atom": -2.082, "structure_is_from": "our own calculations"}], "energy_above_that_mixture_meV_per_atom": -6}, "structure": {"cell": {"a": 4.177, "b": 14.149, "c": 14.36}, "sites": [["Cs", "4c", 0, 0.1045, 0.25], ["Li", "4c", 0, 0.8275, 0.25], ["Nd", "8f", 0, 0.3659, 0.0592], ["S", "4a", 0, 0, 0], ["S", "4c", 0, 0.4116, 0.25], ["S", "8f", 0, 0.2583, 0.6061]], "relaxed_in": "r²SCAN+rVV10", "before_relaxation": {"source": "a calculated one from the Alexandria database", "space_group": "Cmcm", "cell": {"a": 4.211, "b": 14.284, "c": 14.452}, "sites": [["Cs", "4c", 0, 0.1043, 0.25], ["Li", "4c", 0, 0.828, 0.25], ["Nd", "8f", 0, 0.3659, 0.0592], ["S", "4a", 0, 0, 0], ["S", "4c", 0, 0.4109, 0.25], ["S", "8f", 0, 0.2567, 0.6048]]}}, "notes_on_the_results": {"notes": ["Through its 4 S, Li shares edges with 4 Nd, and corners with 2 Li (Li–S–Li 121°) and 2 Nd. Through its 6 S, Nd shares edges with 2 Li and 5 Nd, and corners with 1 Li and 3 Nd (Nd–S–Nd 153 to 180°). That count leaves out Cs.", "The formation energy is relative to bcc Cs, bcc Li, double hcp Nd and orthorhombic S₈.", "The relaxed crystal is itself among the listed phases, one from Alexandria.", "No moments survive from a start with parallel spins.", "The band gap is indirect, from a point near k = (0, 1, 0.39) to the zone-boundary point k = (0, 1, 0). At their nearest, the two edges' k-points lie 0.17 Å⁻¹ apart. The least direct gap lies at a point near k = (0, 1, 0.22). Here k is in the reciprocal axes of the conventional cell."], "on_the_method": {"known_error": "On compounds with a large volume per atom in our tests, it missed measured formation enthalpies by 0.06 eV per atom and volumes by 1.7% on average. Its competing phases and elements may have used any of our builds. Put on one zero, their energies agreed within 0.13 meV per atom in nine of ten, but about one magnetic run in fifty ended in another state."}}, "run_times": {"relaxation_and_ground_state": ["The learned potential PET-OMat, first guess at the structure, which DFT may not use (16 atoms): 9 s on 4 vCPUs (AMD EPYC).", "Our DFT code, r²SCAN+rVV10 single point (16 atoms, 24 k-points, spin-polarised): 16 s on 4 vCPUs (Intel Xeon).", "Our DFT code, r²SCAN+rVV10 single point (16 atoms, 96 k-points): 4 s on 16 vCPUs (AMD EPYC).", "Our DFT code, r²SCAN+rVV10 relaxation (16 atoms, 24 k-points, 5 steps): 14 s on 16 vCPUs (Intel Xeon).", "Our DFT code, r²SCAN+rVV10 single point with band energies, 2 runs (16 atoms, 24 k-points): 9 s (bands at 26 k-points) and 11 s (bands at 60 k-points) on 16 vCPUs (Intel Xeon).", "Our DFT code, r²SCAN+rVV10 single point with band energies (16 atoms, 24 k-points, bands at 9 k-points): 27 s on 4 vCPUs (Intel Xeon).", "Together these used 14 vCPU-minutes."]}}